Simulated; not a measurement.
{"formula": "TlDySiS4", "space_group": "P2_1/m", "property": "relaxed structure and formation energy", "method": {"name": "r²SCAN+rVV10", "program": "our DFT code"}, "notes": ["A learned potential took the relaxation's first steps, and DFT finished it. No distortion of lower symmetry was looked for, except any that an order of spins or orbitals brings, so the crystal may be unstable against one.", "The values with spin–orbit coupling rest on a further run, with no atom moved. All the others leave it out. In our tests on six compounds, our DFT code and VASP differed by 0.01 eV per atom on average in the coupling's effect on the formation energy.", "The hull is built from a list of measured and predicted phases of these elements, in the same method. Most of those were relaxed by a learned potential and then loosely by DFT, which in a few left the potential's cell as it was.", "A label such as S1 counts that element's sites, in the structure's order.", "Our list of phases has no other structure of this formula, so none was compared.", "Dy is calculated as trivalent, with its 4f electrons held in the core, so their moment and levels are left out. Its PAW file is pslibrary's, regenerated with an added f projector that was set by agreement with VASP.", "Holding 4f in the core leaves false steps in formation energy from one lanthanide to the next. The energy above the hull mostly cancels these steps. A frozen 4f shell overstates the lanthanides' contraction. In our r²SCAN tests against measured cells, insulators' volumes were typically 2% too large with Pr or Nd and 1 to 2% too small with Dy to Tm, against 0.5% too large with Y, La or Lu.", "The gap in r²SCAN+rVV10 is usually too narrow, but the 4f levels that are left out, above all Pr's and Tb's, can really lie inside a wide gap, and make the real one narrower still.", "With spin–orbit coupling a gap in r²SCAN+rVV10 is usually too narrow, so it needn't be nearer the real one than the gap without.", "Its values with spin–orbit coupling are our DFT code's without it, plus the changes that VASP finds in r²SCAN, since our DFT code can't add it with our PAW files that hold 4f electrons in the core."], "structure": {"cell": {"a": 6.325, "b": 6.492, "c": 8.582, "beta": 108.25}, "sites": [["Tl", "2e", 0.2415, 0.25, 0.4348], ["Dy", "2e", 0.2691, 0.25, 0.9473], ["Si", "2e", 0.7176, 0.25, 0.8227], ["S", "2e", 0.9192, 0.25, 0.0719], ["S", "2e", 0.9109, 0.25, 0.664], ["S", "4f", 0.5053, 0.0034, 0.2139]], "relaxed_in": "r²SCAN+rVV10", "before_relaxation": {"source": "a calculated one from the Alexandria database", "space_group": "P2_1/m", "cell": {"a": 6.414, "b": 6.576, "c": 8.774, "beta": 107.24}, "sites": [["Tl", "2e", 0.2394, 0.25, 0.4313], ["Dy", "2e", 0.271, 0.25, 0.9484], ["Si", "2e", 0.7245, 0.25, 0.8289], ["S", "2e", 0.9214, 0.25, 0.0714], ["S", "2e", 0.9206, 0.25, 0.6737], ["S", "4f", 0.4968, 0.0015, 0.2076]]}}, "values": {"formation_energy_eV_per_atom": -1.363, "energy_above_hull_meV_per_atom": 0, "band_gap_eV": 2.81, "gap_is_direct": false, "least_direct_gap_eV": 2.83, "density_g_per_cm3": 5.19, "volume_Å3_per_atom": 23.9, "magnetic_order_without_4f_moments": "none", "formation_energy_with_spin_orbit_eV_per_atom": -1.341, "band_gap_with_spin_orbit_eV": 2.69, "least_direct_gap_with_spin_orbit_eV": 2.69, "dimensions_of_bonding": 3, "is_polar": false, "nearest_neighbours_Å": {"Si–S": 2.1, "Dy–S": 2.74, "Tl–S": 3.14}, "neighbours": {"Tl": "8 S at 3.14 to 3.42 Å [1 more S at 4.07 Å]", "Dy": "8 S (6 at 2.74 to 2.81 and 2 at 3.44 Å) and 2 Si at 3.31 and 3.33 Å [1 more S at 3.91 Å]", "Si": "4 S (1 at 2.10 and 3 at 2.12 Å) [SiS₄ tetrahedron, angles 101 to 114°]", "S1": "1 Si at 2.12 Å, 3 Dy (1 at 2.74 and 2 at 3.44 Å) and 1 Tl at 3.14 Å", "S2": "1 Si at 2.10 Å, 1 Dy at 2.76 Å and 3 Tl (1 at 3.29 and 2 at 3.42 Å)", "S3": "1 Si at 2.12 Å, 2 Dy at 2.81 Å and 2 Tl at 3.30 and 3.37 Å"}, "shortest_distances_of_other_pairs_Å": {"Tl–Si": 3.72}, "lowest_mixture_of_other_formulas": [{"formula": "Tl2Si2S5", "space_group": "C2/c", "share_of_atoms": 0.643, "formation_energy_eV_per_atom": -0.734, "structure_is_from": "OQMD"}, {"formula": "Dy2S3", "space_group": "Pnma", "share_of_atoms": 0.357, "formation_energy_eV_per_atom": -2.443, "structure_is_from": "the Materials Project"}], "energy_above_that_mixture_meV_per_atom": -19}, "notes_on_the_results": {"notes": ["Through its 8 S, Tl shares faces with 2 Dy, edges with 4 Tl, 2 Dy and 3 Si, and corners with 2 Tl, 4 Dy and 2 Si. Through its 8 S, Dy shares faces with 2 Tl, edges with 2 Tl, 4 Dy and 4 Si, and corners with 4 Tl and 2 Dy. Through its 4 S, Si shares edges with 3 Tl and 4 Dy, and corners with 2 Tl.", "The formation energy is relative to hcp Tl, hcp Dy (taken without spin, though weak 5d moments would lower that metal by about 20 meV per atom in r²SCAN with 4f frozen), diamond Si and orthorhombic S₈.", "No moments survive from a start with parallel spins.", "The band gap is indirect, from Γ to the zone-boundary point k = (0.5, 0, −0.5). The least direct gap lies at a point near k = (0.08, 0, −0.07). Here k is in the reciprocal axes of the conventional cell.", "In VASP's r²SCAN, the gap with spin–orbit coupling is 2.73 eV, against 2.85 eV without it. Its band edges weren't searched for again with spin–orbit coupling, so its gap with that may be too wide."], "on_the_method": {"known_error": "On compounds with a large volume per atom in our tests, it missed measured formation enthalpies by 0.06 eV per atom and volumes by 1.7% on average. Its competing phases and elements may have used any of our builds. Put on one zero, their energies agreed within 0.13 meV per atom in nine of ten, but about one magnetic run in fifty ended in another state."}}, "run_times": {"relaxation_and_ground_state": ["The learned potential PET-OMat, first guess at the structure, which DFT may not use (14 atoms): 15 s on 4 vCPUs (AMD EPYC).", "Our DFT code, r²SCAN+rVV10 single point (14 atoms, 30 k-points, spin-polarised): 38 s on 4 vCPUs (Intel Xeon).", "Our DFT code, r²SCAN+rVV10 relaxation, 2 runs (14 atoms): 8 s (30 k-points, 7 steps) and 9 s (120 k-points, 2 steps) on 16 vCPUs (Intel Xeon).", "Our DFT code, r²SCAN+rVV10 single point with band energies, 3 runs (14 atoms, 30 k-points): from 4 s to 8 s (both of those: bands at 30 k-points) on 16 vCPUs, summing to 17 s."]}}